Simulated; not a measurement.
{"formula": "La2MgPtO6", "space_group": "P2_1/c", "property": "surface energy and band edges", "of": {"face": "(0 1 0)", "termination": "2 O, with La at 0.96 Å beneath it as cut"}, "method": {"name": "r²SCAN on a slab, with HSE06 for the band edges that are marked so", "program": "dft", "known_error": "In our tests on ten faces, ionisation energies were on average 0.4 eV off in HSE06 and 0.8 in r²SCAN, and up to 1.1 and 1.7 too low (MgO), and seven faces' affinities 0.3 and 0.4 eV off on average, and up to 0.9 and 1.2; the surface energy is untested."}, "notes": ["The band edges are the crystal's own, and leave out the face's states in the gap.", "The cut breaks 13.6 La–O (2.53 to 2.66 Å), 4.5 Mg–O (2.06 Å) and 4.5 Pt–O (2.02 Å) bonds per nm², for the two new faces together.", "The slab is bare and stoichiometric. A learned potential (PET-OMat) chose its cut and starting positions, from which r²SCAN relaxed it, with its middle held. A reconstruction may have been missed.", "The values leave out spin–orbit coupling.", "The remaining notes are on the crystal's structure and ground state.", "In our tests on compounds of Rh, Ir, Pd, Pt or Au with oxygen or a halogen, the gap in r²SCAN was typically 30 to 50% narrower than HSE06's, which may itself be too wide."], "values": {"surface_energy_J_per_m2": 1.61, "ionisation_energy_eV": 5.44, "electron_affinity_eV": 2.83, "ionisation_energy_hse06_eV": 6.21, "electron_affinity_hse06_eV": 2.31, "gap_at_face_eV": 0.89, "empty_surface_states_below_conduction_bottom_eV": 1.72, "tensile_surface_stress_averaged_over_directions_N_per_m": 0.5, "outer_atoms_move_out_from_slab_middle_A": {"O": -0.24}}, "structure": {"cell": {"a": 5.589, "b": 5.642, "c": 9.692, "beta": 125.23}, "sites": [["La", "4e", 0.2589, 0.0414, 0.7498], ["Mg", "2a", 0, 0, 0], ["Pt", "2d", 0.5, 0, 0.5], ["O", "4e", 0.1695, 0.0187, 0.2519], ["O", "4e", 0.2567, 0.7087, 0.0443], ["O", "4e", 0.3372, 0.2129, 0.0446]], "relaxed_in": "r²SCAN", "starting_structure": "a calculated one from the Open Quantum Materials Database", "slab": {"atoms": 60, "thickness_A": 16.9, "surface_cell": {"a": 5.59, "b": 7.92, "gamma": 90.0}}}, "ground_state": {"method": "r²SCAN", "program": "dft", "energy_above_hull_meV_per_atom": 0, "magnetic_order": "none"}, "run_times": {"this_property": ["The learned potential PET-OMat, first guess at the structure, which DFT may not use (20 atoms): 8 s on 4 vCPUs (Intel Xeon).", "The learned potential PET-OMat, screening and relaxations of candidate slabs, 3 runs (at most 128 atoms): from 90 s (1 face) to 7.6 min (14 faces) on 16 vCPUs, summing to 11 min.", "r²SCAN relaxation in a fixed cell, 8 runs (cell with vacuum): from 36 s (40 atoms, 9 k-points, 7 steps) to 1.8 min (120 atoms, 6 k-points, 8 steps) on 16 vCPUs (AMD EPYC), summing to 8.7 min.", "r²SCAN single point, 19 runs: from 14 s (20 atoms, 144 k-points) to 12 min (120 atoms, 50 k-points, cell with vacuum) on 16 vCPUs (AMD EPYC), summing to 34 min.", "r²SCAN single point, 3 runs: from 23 s (20 atoms, 4×4×4 k-mesh) to 61 s (40 atoms, 9 k-points, cell with vacuum) on 4 vCPUs (AMD EPYC), summing to 2.1 min.", "r²SCAN single point with band energies, 4 runs (cell with vacuum): from 89 s (60 atoms, 16 k-points, bands at 28 k-points) to 3.4 min (120 atoms, 12 k-points, bands at 17 k-points) on 16 vCPUs (AMD EPYC), summing to 9.9 min.", "r²SCAN single point with band energies, 2 runs (20 atoms, bands at 1 k-point): 12 s (36 k-points) and 15 s (32 k-points) on 4 vCPUs (AMD EPYC).", "HSE06 single point with band energies (20 atoms, 32 k-points, bands at 1 k-point): 24 s on 16 vCPUs (AMD EPYC).", "HSE06 single point, 2 runs (80 atoms, 6 k-points, cell with vacuum): 2.6 to 2.9 h each on 32 vCPUs (AMD EPYC).", "HSE06 single point, 2 runs (40 atoms, 9 k-points, cell with vacuum): 11 to 25 min each on 16 vCPUs (AMD EPYC).", "Together these used 203 vCPU-hours.", "These runs were for 6 cuts of its faces together."]}}